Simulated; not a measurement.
{"formula": "LaCoRh2B", "space_group": "P4/mmm", "property": "electric field gradients and quadrupole couplings", "method": {"name": "r²SCAN", "program": "dft", "known_error": "In our tests on 74 crystals, none a known magnet or with a U, 83 quadrupole couplings lay typically 10% from the measured ones, but small ones can be far off, and in four salts with nearly degenerate d orbitals Fe's Mössbauer splittings were mostly 1.6 to 3 times too large."}, "notes": ["The gradients are for atoms at rest. Vzz is the tensor's principal value of largest size. A coupling is the size of eQVzz/h, for the isotope's tabulated quadrupole moment Q (Stone, IAEA, INDC(NDS)-0833, 2021).", "The gradients are those of the magnetic state, whose order, uneven filling of the orbitals or slight distortion can give a site a gradient or an asymmetry that the structure's symmetry forbids. Where it makes a site's atoms differ, the largest is given. An NQR line leaves out the hyperfine field of that order, which would split it.", "The remaining notes are on the crystal's structure and ground state.", "r²SCAN puts the magnetic metals Cr, Fe and Co too low in energy beside many of their compounds, so one that has been made can seem unstable, most of all where that element is among its competing phases.", "r²SCAN can give a metal moments that are too large, or that the real one lacks, and can choose the wrong order."], "caution": "Some of these results are doubtful; see the notes after them.", "values": {"sites": {"La": {"Vzz_1e21_V_per_m2": null}, "Co": {"Vzz_1e21_V_per_m2": -8.77, "asymmetry": 0.0, "isotope": "59Co", "quadrupole_coupling_size_MHz": 89.1, "highest_NQR_line_MHz": 19.1}, "Rh": {"Vzz_1e21_V_per_m2": -7.93, "asymmetry": 0.13}, "B": {"Vzz_1e21_V_per_m2": -0.07, "asymmetry": 0.0, "Vzz_axis": "along c (towards a neighbouring Co)", "isotope": "11B", "quadrupole_coupling_size_MHz": 0.064, "highest_NQR_line_MHz": 0.032}}}, "structure": {"cell": {"a": 4.272, "c": 4.075}, "sites": [["La", "1a", 0, 0, 0], ["Co", "1c", 0.5, 0.5, 0], ["Rh", "2e", 0, 0.5, 0.5], ["B", "1d", 0.5, 0.5, 0.5]], "relaxed_in": "r²SCAN", "starting_structure": "a calculated one from the Alexandria database"}, "ground_state": {"method": "r²SCAN", "program": "dft", "energy_above_hull_meV_per_atom": 118, "magnetic_order": "ferromagnetic", "kind_of_order_is_decided_in_this_method": false}, "notes_on_the_results": {"notes": ["In 10²¹ V/m², Vzz comes out as −0.36 (asymmetry 0.00) at La. That isn't given as a value, since it changes much with the k-points.", "By Löwdin's projections, B's p orbital along the axis of Vzz holds 0.90 electrons, and the two across it 0.89 each on average. These counts move charge from anions to cations, so they compare only between sites with like neighbours, and to about 0.03 electron. In our tests an imbalance of under 0.2 electron followed the gradient poorly.", "At Co and Rh, a coarser mesh of k-points may change the gradient by up to a quarter, or by 0.04 × 10²¹ V/m² where it is small.", "The remaining notes are on the crystal's structure and ground state.", "The magnetic order is undecided, since the lowest states are too close to rank with confidence."]}, "run_times": {"this_property": ["r²SCAN single point with electric field gradients (5 atoms, 5,200 k-points, spin-polarised): 40 s on 16 vCPUs (AMD EPYC).", "r²SCAN single point with electric field gradients (5 atoms, 2,420 k-points, spin-polarised): 1.8 min on 4 vCPUs (Intel Xeon).", "r²SCAN single point (5 atoms, 1,152 k-points, spin-polarised): 65 s on 4 vCPUs (Intel Xeon).", "Together these used 22 vCPU-minutes."]}}